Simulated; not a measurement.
{"formula": "NbMnRh14", "space_group": "P4/mmm", "property": "magnetic ground state among collinear orders", "method": {"name": "r²SCAN", "program": "dft", "known_error": "On metals of V to Ni other than oxides and halides in our tests, it told rightly whether a magnet has a net moment or is an antiferromagnet in 82 of 96, made strong magnets' net moments 14% too large on average, and gave moments to 13 of 22 that have no magnetic order. Its competing phases and elements may have used any of our builds. Put on one zero, their energies agreed within 0.13 meV per atom in nine of ten, but about one magnetic run in fifty ended in another state."}, "notes": ["The moments are spins alone, and a site's is that within a sphere whose radius is about 0.4 of its atom's shortest bond.", "A label such as Rh5 counts that element's sites, in the structure's order.", "Plain r²SCAN's moments in the antiferromagnetic metals that we tested were about right where the measured ones are large, but 1 to 2 μB too high where those are about 2 μB or less. Plain r²SCAN also gives moments, small or large, to many metals that have no magnetic order."], "caution": "Some of these results are doubtful; see the notes after them.", "values": {"magnetic_order": "antiferromagnetic", "kind_of_order_is_decided_in_this_method": true, "net_moment_μB_per_formula_unit": 0.0, "site_moments_μB": {"Mn": [3.79, -3.79], "Rh5": [0.05, -0.05]}, "list_of_orders": [{"order": "the ground state's order (spins opposed in none of the Mn–Mn pairs at 5.40 Å and all at 7.66 Å)", "energy_meV_per_magnetic_atom": -17.3}, {"order": "spins opposed in half of the Mn–Mn pairs at 5.40 Å and none at 7.66 Å", "energy_meV_per_magnetic_atom": -17.2}, {"order": "spins opposed in all of the Mn–Mn pairs at 5.40 Å and all at 7.66 Å", "energy_meV_per_magnetic_atom": -8.2}, {"order": "parallel spins on Mn with Rh1 opposed", "energy_meV_per_magnetic_atom": 0}]}, "structure": {"cell": {"a": 5.398, "c": 7.66}, "sites": [["Nb", "1a", 0, 0, 0], ["Mn", "1c", 0.5, 0.5, 0], ["Rh", "1b", 0, 0, 0.5], ["Rh", "1d", 0.5, 0.5, 0.5], ["Rh", "2e", 0, 0.5, 0.5], ["Rh", "2f", 0, 0.5, 0], ["Rh", "8r", 0.2499, 0.2499, 0.2512]], "relaxed_in": "r²SCAN", "starting_structure": "a calculated one from the Alexandria database"}, "ground_state": {"method": "r²SCAN", "program": "dft", "energy_above_hull_meV_per_atom": 34}, "notes_on_the_results": {"notes": ["By their coarse meshes of k-points, the list's energies can be several meV off.", "Spins are parallel out to 7.63 Å, and opposed in all of the Mn–Mn pairs at 7.66 Å and in all at 9.37 Å. The spins form alternating (001) layers, 7.7 Å apart.", "This is the lowest state found from seven collinear starts. The list's distances and energies, per Mn, are from rougher runs with fewer k-points, on the structure relaxed from parallel spins. With the full k-points, and relaxed only where that promised a gain, this state lies 19.3 meV per Mn below the state whose large Mn spins are parallel. Relaxing this order promised next to no gain, so its structure is the one to which the parallel start relaxed. The list leaves out further states, from +1.1 up."]}}